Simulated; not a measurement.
{"property": "cleavage", "host": "Pd2Al3", "host_structure": "D5₁₃", "plane": "(0 1 -1 2)", "series": ["The cleavage of D5₁₃ Pd2Al3", "The cleavage of D5₁₃ crystals on (0 1 -1 2)"], "definition": "The work of separation is the energy to part the crystal at a cut, per unit area, and so is the sum of the two new faces' energies. The rigid one moves the two sides apart with no atom relaxed, and the traction is its slope with the opening. The cut is the one with the lowest relaxed work that was found in the plane's own cell, and the lowest work also counts any wider cell that was searched. Griffith's toughness is the stress intensity at which a sharp mode-I crack on this plane releases the lowest work, by anisotropic elasticity in plane strain. It is given as a range over the directions of the crack's front. It leaves out lattice trapping and plastic flow, so a ductile metal's real toughness is far higher. The z axis is the plane's normal, so a slab's upper face is (0 1 -1 2).", "method": "r²SCAN in VASP 6.6.1 (a patched build), on 40 atoms that are 16.9 Å thick, in a cell of 4.21 × 8.94 Å, with about 12.5 Å of vacuum once they're apart. The learned potential PET-MAD ranked 16 cuts of the plane's own cell, and searched the lowest for other forms, in 174 relaxations from shakes and bursts of heat. No wider cell was searched. r²SCAN then relaxed the starts that are listed, and every value and structure here is DFT's. No atom was added or removed, and a reconstruction of a longer period would be missed. Proposed forms in which a layer peels off were left out, since in a metastable crystal they begin another phase. So were clean faces on which the search's heat or hard shakes had put an atom on another element's site, or sunk one metal below another, which takes diffusion. The slab's middle, with 10 of its atoms, was held as in the crystal. The rest was relaxed on 16 k-points, and the energy is on 48 k-points, with Methfessel–Paxton smearing of 0.2 eV and, where its faces differ, a dipole correction. A relaxation had that only if the slab has a gap and its two vacuum levels differ by over 1 eV. The closed cell has the same points in the plane, and its cut was opened by lengthening its third vector, with fewer points along that as it opens, which can move the curve's tail by up to 3% of the work. All values are from plane waves to 600 eV and the PAW datasets Pd_sv_GW and Al. Stresses were corrected for the basis's Pulay stress. Moments, parallel on each face, were tried on any d elements among the atoms that lose bonds. A magnetic state is given if it's over 4 meV lower, so where moments are just setting in, a traction can be too high by a few per cent of the peak. PBEsol, RPBE and r²SCAN+rVV10 repeated the key energies, and the traction at r²SCAN's peak, as single points on its structures, strained to their own lattices, but for r²SCAN+rVV10, which is on r²SCAN's. The other functionals had the starting moments of r²SCAN's magnetic states, and tried no others. Bader's charges are from critic2. Neighbours are listed out to 3.08 Å, or to 1.22 times the nearest one's distance if that is more, and gaps are those on the k-mesh. There is no spin–orbit coupling, zero-point motion or temperature.", "known_errors": "The main method missed its check against published measurements, most of them taken from abstracts or at second hand: Griffith's toughness was off by 64% (1.3 MPa√m) at the median of 12 measured planes of metallic crystals, and too low in 9, as plastic flow adds to the real one, and the order was right in 60% of the pairs whose measurements differ by over 30%. The plane of lowest toughness was one that is seen to cleave most readily in 36 of 47 crystals. In a sample of planes, a finer k-mesh or a thicker slab moved the work by under 1%, but by 3% where a face reconstructs deeply. Single points in a second code, our DFT code, on the same structures gave most works within 2%, and all within about 4%. With dispersion a slab still attracts its images: twice the vacuum raised such functionals' works by up to 0.013 J/m², which is 3% of a layered crystal's. A harder search of the wider cells was then added wherever a wider form competes, except in metallic elements, but such a plane may have a still lower one. The traction is that of the cut of the lowest rigid work, and on the learned potential another cut's peak is over 10% lower in 4% of planes.", "rigid_work_of_separation_J_per_m2": {"r2SCAN": 3.41, "PBEsol": 3.45, "RPBE": 2.72, "r2SCAN+rVV10": 3.81}, "relaxed_work_of_separation_J_per_m2": {"r2SCAN": 3.29, "PBEsol": 3.35, "RPBE": 2.64, "r2SCAN+rVV10": 3.69}, "agreement_on_the_lowest_work": "The methods span 1.05 J/m², or 32% of their mean size.", "peak_traction_GPa": {"r2SCAN": 22.3, "PBEsol": 22.3, "RPBE": 18.7, "r2SCAN+rVV10": 23.2}, "agreement_on_the_traction": "The methods span 4.5 GPa, or 21% of their mean size.", "opening_at_the_peak_r2SCAN_ang": 0.6, "Griffith_toughness_r2SCAN_MPa_sqrt_m": [0.83, 0.86], "stiffness_along_the_normal_r2SCAN_GPa": 260, "cut": {"bonds_broken_in_the_cell": "2 Pd–Al of 2.52 Å, 2 Pd–Al of 2.56 Å, 4 Pd–Al of 2.64 Å, 2 Al–Al of 2.86 Å, 2 Pd–Pd of 2.92 Å, 4 Al–Al of 3.04 Å", "outermost_atoms": "1 Pd + 1 Al on both faces", "gap_between_its_atomic_planes_ang": 1.93, "bonds_broken_per_nm2": 42.5, "rigid_work_per_broken_bond_r2SCAN_eV": 0.5}, "perfect_crystal_r2SCAN": {"space_group": "P-3m1 (164)", "conventional_cell_to_which_the_indices_refer": {"a_ang": 4.214, "c_ang": 5.16, "gamma": 120.0}, "atoms": [{"element": "Al", "neighbours_ang": "1 Pd at 2.521, 4 Pd at 2.638, 3 Al at 2.860, 3 Al at 3.043", "bader_charge_e": 1.72}, {"element": "Pd", "neighbours_ang": "1 Al at 2.521, 3 Al at 2.565, 4 Al at 2.638, 3 Pd at 2.924", "bader_charge_e": -2.61}, {"element": "Al", "neighbours_ang": "6 Pd at 2.565, 6 Al at 3.043", "bader_charge_e": 1.78}]}, "rigid_opening_r2SCAN": {"columns": ["opening_ang", "energy_J_per_m2", "traction_GPa"], "rows": ["0 | 0.0 | -0.12", "0.15 | 0.095 | 11.7", "0.3 | 0.326 | 18.4", "0.45 | 0.63 | 21.6", "0.6 | 0.962 | 22.3", "0.8 | 1.4 | 21.1", "1.05 | 1.89 | 18.0", "1.4 | 2.442 | 13.5", "1.9 | 2.948 | 6.9", "2.6 | 3.275 | 2.17", "3.6 | 3.384 | 0.41", "apart | 3.408 | –"]}, "starts_on_the_coarser_mesh_r2SCAN": [{"start": "the rigid cut", "work_J_per_m2": 3.29, "ended": "as the one given"}, {"start": "the rigid cut", "cut": {"bonds_broken_in_the_cell": "1 Pd–Al of 2.52 Å, 5 Pd–Al of 2.56 Å, 6 Pd–Al of 2.64 Å, 2 Al–Al of 2.86 Å, 5 Pd–Pd of 2.92 Å, 4 Al–Al of 3.04 Å", "outermost_atoms": "1 Pd on the upper face and 1 Pd + 1 Al on the lower", "shape": "the sides interlock by 0.13 Å"}, "work_J_per_m2": 4.19}, {"start": "the rigid cut", "cut": {"bonds_broken_in_the_cell": "1 Pd–Al of 2.52 Å, 2 Pd–Al of 2.56 Å, 8 Pd–Al of 2.64 Å, 1 Al–Al of 2.86 Å, 2 Pd–Pd of 2.92 Å, 7 Al–Al of 3.04 Å", "outermost_atoms": "1 Pd + 1 Al on the upper face and 1 Al on the lower", "gap_between_its_atomic_planes_ang": 0.05}, "work_J_per_m2": 3.42}, {"start": "the potential's lowest", "cut": {"bonds_broken_in_the_cell": "1 Pd–Al of 2.52 Å, 5 Pd–Al of 2.56 Å, 6 Pd–Al of 2.64 Å, 2 Al–Al of 2.86 Å, 5 Pd–Pd of 2.92 Å, 4 Al–Al of 3.04 Å", "outermost_atoms": "1 Pd on the upper face and 1 Pd + 1 Al on the lower", "shape": "the sides interlock by 0.13 Å"}, "work_J_per_m2": 3.3}, {"start": "a shake of the best", "work_J_per_m2": 3.29}], "relaxed_slab_r2SCAN": {"work_function_eV": 4.72, "outermost_atoms_of_either_face": [{"element": "Al", "depth_ang": 0.0, "moved_outwards_ang": 0.14, "moved_sideways_ang": 0.06, "neighbours_ang": "4 Pd at 2.562, 1 Pd at 2.701, 1 Al at 2.852, 1 Al at 2.898", "bader_charge_e": 1.48}, {"element": "Al", "depth_ang": 0.11, "moved_outwards_ang": -0.06, "moved_sideways_ang": 0.09, "neighbours_ang": "2 Pd at 2.562, 1 Pd at 2.604, 1 Pd at 2.632, 1 Al at 2.898, 2 Al at 2.956", "bader_charge_e": 1.27}, {"element": "Pd", "depth_ang": 0.2, "moved_outwards_ang": -0.1, "moved_sideways_ang": 0.08, "neighbours_ang": "1 Al at 2.498, 3 Al at 2.528, 2 Al at 2.560, 1 Pd at 2.885", "bader_charge_e": -2.46}, {"element": "Pd", "depth_ang": 0.23, "moved_outwards_ang": -0.06, "moved_sideways_ang": 0.04, "neighbours_ang": "1 Al at 2.469, 4 Al at 2.563, 1 Al at 2.587, 1 Pd at 2.885, 2 Pd at 2.938", "bader_charge_e": -2.06}, {"element": "Al", "depth_ang": 0.39, "moved_outwards_ang": -0.16, "moved_sideways_ang": 0.27, "neighbours_ang": "3 Pd at 2.531, 2 Al at 2.764, 1 Al at 2.852", "bader_charge_e": 1.37}], "structure": {"cell_ang": [[4.214, 0.0, 0.0], [0.0, 8.939, 0.0], [0.0, 0.0, 27.4]], "atoms_ang": ["Al -2.107 3.008 6.314", "Pd 0.000 -1.595 6.401", "Al 2.107 -3.036 6.203", "Pd -4.214 4.459 6.433", "Al -2.107 -0.211 6.591", "Al 0.000 -0.062 8.373", "Pd 2.107 -4.487 8.481", "Al 4.214 -5.991 8.386", "Pd -2.107 1.495 8.467", "Al 0.000 -2.962 8.528", "Al 2.107 -3.035 10.483", "Pd 4.214 -7.474 10.506", "Al 6.321 -8.936 10.557", "Pd 0.000 -1.464 10.588", "Al 2.107 -5.887 10.633", "Al 4.214 -6.023 12.570", "Pd 6.321 -10.458 12.619", "Al 8.428 -11.920 12.659", "Pd 2.107 -4.443 12.698", "Al 4.214 -8.878 12.747", "Al 6.321 -9.003 14.677", "Pd 8.428 -13.439 14.726", "Al 10.535 -14.900 14.765", "Pd 4.214 -7.423 14.805", "Al 6.321 -11.858 14.854", "Al 8.428 -11.994 16.791", "Pd 10.535 -16.418 16.836", "Al 12.642 -17.885 16.867", "Pd 6.321 -10.407 16.918", "Al 8.428 -14.846 16.941", "Al 10.535 -14.919 18.896", "Pd 12.642 -19.376 18.957", "Al 14.750 -20.829 19.038", "Pd 8.428 -13.394 18.943", "Al 10.535 -17.820 19.051", "Al 12.642 -17.671 20.833", "Pd 14.750 -22.341 20.991", "Al 16.857 -23.785 21.221", "Pd 10.535 -16.286 21.023", "Al 12.642 -20.889 21.110"]}}, "run_times": ["r²SCAN relaxation of the crystal, in VASP (5 atoms): 465 s on 32 vCPUs (Intel Xeon).", "a search of cuts and their faces on the learned potential PET-MAD, 2 runs (40 atoms): 628 to 648 s each on 16 vCPUs (AMD EPYC).", "r²SCAN relaxation of a slab, in VASP, 4 runs (40 atoms): 2,931 to 8,662 s each on 32 vCPUs (AMD EPYC, Intel Xeon).", "r²SCAN trial of moments, in VASP, 2 runs (40 atoms): 1,844 to 2,878 s each on 32 vCPUs (AMD EPYC, Intel Xeon).", "r²SCAN relaxation of a slab, from a shake, in VASP (40 atoms): 3,609 s on 32 vCPUs (AMD EPYC).", "r²SCAN single point of a slab, in VASP, 5 runs (40 atoms): 558 to 5,012 s each on 32 vCPUs (AMD EPYC, Intel Xeon).", "r²SCAN single point of the closed cell, in VASP (40 atoms): 1,472 s on 32 vCPUs (AMD EPYC).", "r²SCAN single point of a partly opened cut, in VASP, 10 runs (40 atoms): 800 to 2,305 s each on 32 vCPUs (AMD EPYC, Intel Xeon).", "PBEsol relaxation of the crystal, in VASP (5 atoms): 77 s on 32 vCPUs (Intel Xeon).", "PBEsol single point of the closed cell, in VASP (40 atoms): 833 s on 32 vCPUs (Intel Xeon).", "PBEsol single point of a slab, in VASP, 2 runs (40 atoms): 1,051 to 2,758 s each on 32 vCPUs (AMD EPYC).", "PBEsol single point of a partly opened cut, in VASP (40 atoms): 591 s on 32 vCPUs (AMD EPYC).", "RPBE relaxation of the crystal, in VASP (5 atoms): 69 s on 32 vCPUs (AMD EPYC).", "RPBE single point of the closed cell, in VASP (40 atoms): 579 s on 32 vCPUs (AMD EPYC).", "RPBE single point of a slab, in VASP, 2 runs (40 atoms): 793 to 1,011 s each on 32 vCPUs (AMD EPYC).", "RPBE single point of a partly opened cut, in VASP (40 atoms): 686 s on 32 vCPUs (AMD EPYC).", "r²SCAN+rVV10 single point of the closed cell, in VASP (40 atoms): 777 s on 32 vCPUs (AMD EPYC).", "r²SCAN+rVV10 single point of a slab, in VASP, 2 runs (40 atoms): 1,351 to 1,750 s each on 32 vCPUs (AMD EPYC, Intel Xeon).", "r²SCAN+rVV10 single point of a partly opened cut, in VASP (40 atoms): 1,400 s on 32 vCPUs (AMD EPYC).", "r²SCAN phonons and stiffness of the unstrained crystal, in VASP (30 atoms): 3,166 s on 32 vCPUs (AMD EPYC)."]}